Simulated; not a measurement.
{"material": "amorphous SiO₂/largely crystalline HfO₂ with an oxide layer of 50% Ge and 50% Ra", "family": "dipole layers between amorphous silica and largely crystalline hafnia", "design": {"dopant": "Ra", "codopant": "Ge", "share": 50}, "added_cations_1e14_per_cm2": {"Ge": 3.63, "Ra": 3.63}, "method": "Learned potentials made this structure. NEP89 quenched the two films, and PET-MAD relaxed them, and then, with every mass set to 25 u, melted the middle of the stack at 5000 K, held it at 3200 K for 4.5 ps, cooled it to 1400 K in 9 ps and then to 100 K, and relaxed it. r²SCAN at 500 eV (PAW, Γ point, dipole correction) then relaxed it for up to 12 steps, towards 0.12 eV/Å. Atoms tagged 0 stayed where the potentials put them, and those tagged 2 moved as one body. The undoped stacks' and crystalline oxides' values were calculated beforehand in the DFT code, with the same PAW files. A threshold shift is the vacuum step of a blank, which is the same stack with a layer of HfO₂, less this stack's.", "check_against_measurements": "This method missed its check: for six elements, differences between mean shifts were 0.32 V off, where 0.25 was allowed and predicting no change gives 0.44. That supports a large change's direction, and not its size. The other quantities are unchecked. No measured shift was compared for Ge. No measured shift was compared for Ra.", "limits": "There is no silicon channel, gate metal or fixed charge, and the layer was put at the interface by hand. The potentials have no explicit long-range electrostatics. PET-MAD's energies favour large dipoles more than r²SCAN's do, so it probably exaggerates differences between layers. The slab's free faces can set its gap. The melt's height is fixed by an assumed volume for each oxide, which the added thickness mostly repeats.", "note": "This is one small glass. Its step scatters from glass to glass by 0.6 to 1.2 V, depending on the layer, so only the mean of many is a prediction. A state's shares are as the DFT code divides it among the atoms, and another division would give other shares.", "zero_of_the_shifts": "The blank only adds HfO₂ to HfO₂, which should shift nothing, yet its vacuum step lies 0.26 ± 0.05 V from that of the stack with no layer, for an unknown cause. So the zero of these shifts is unsure by about that much, and those from the blank were mostly more negative than the measured ones.", "threshold_shift_of_all_cells_V": {"mean": -0.895, "standard_error": 0.082, "cells": 118, "mean_from_the_stack_with_no_layer": -0.644}, "r2SCAN": {"vacuum_step_hafnia_less_silica_eV": -1.034, "slab_gap_eV": 4.12, "highest_filled_state_shares": {"Si": 0.0, "O": 0.95, "Hf": 0.04, "Ge": 0.0, "Ra": 0.0}, "lowest_empty_state_shares": {"Si": 0.03, "O": 0.61, "Hf": 0.11, "Ge": 0.08, "Ra": 0.16}, "threshold_shift_V": -0.582, "largest_force_left_eV_per_angstrom": 0.156, "dopants": {"Ge": {"effective_coordination_number": 4.43, "oxygen_bond_angstrom": 1.804, "share_of_its_oxygens_on_Si": 0.12, "share_of_its_oxygens_on_Hf": 0.82}, "Ra": {"effective_coordination_number": 5.53, "oxygen_bond_angstrom": 2.805, "share_of_its_oxygens_on_Si": 0.27, "share_of_its_oxygens_on_Hf": 0.77}}, "Si_O_Si_bridges": 45, "oxygens_on_one_Si": 6, "O_O_bonds": 0}, "structure_from_the_learned_potentials": {"cell_angstrom": [10.5, 10.5, 29.0], "elements": "Si O Si O O O O O O Si O O O O Si Si O Si O Si O O O O Si O Si Si O O Si O O Si Si Si O O O Si O Si O O O Si Si Si Si O O O O O O O O O O O Si Si O O Si O O Si O O O O Hf O O O O O O O O O O O Hf Hf Hf O Hf O O O O O Hf Hf O O Hf O Hf O O O Hf O O O O Hf Hf O O Hf O O O O Hf Hf O O Hf Hf O O Hf O O Hf O O O Hf Hf O O O Hf O Hf O Hf O O O O Ge O O Ra Ra O Ra O O Ge Ge O O Ra Ge O O", "tags": "11101010110010101110000110000110000010011010110111100110111000100001110011112122211211121222111221212222121122212221211121121112211112211221222211111111111111111111", "positions_angstrom": [[6.302, 9.703, 10.679], [0.311, 0.648, 10.302], [2.484, 8.246, 11.56], [9.895, 1.526, 6.061], [5.888, 2.769, 12.191], [2.95, 8.216, 5.338], [6.945, 9.109, 12.017], [3.954, 6.67, 8.763], [0.516, 1.161, 12.935], [0.447, 0.03, 11.856], [7.539, 0.433, 5.292], [5.524, 9.154, 5.263], [1.284, 7.137, 11.613], [8.316, 4.594, 7.704], [8.394, 8.68, 12.612], [4.426, 3.384, 8.586], [3.505, 1.927, 12.335], [7.259, 4.374, 8.957], [1.831, 2.695, 10.379], [0.412, 2.685, 6.603], [1.203, 8.597, 7.25], [1.874, 0.763, 8.228], [1.94, 2.366, 6.187], [7.388, 5.678, 9.998], [8.336, 5.734, 11.333], [10.326, 4.081, 6.038], [7.068, 9.426, 5.734], [8.041, 10.284, 8.333], [0.317, 2.795, 8.232], [5.574, 8.562, 9.812], [3.147, 3.089, 11.237], [9.375, 7.399, 7.284], [2.1, 6.208, 6.833], [9.219, 7.242, 5.666], [4.06, 9.236, 5.993], [2.875, 1.327, 7.038], [2.997, 4.539, 11.99], [3.12, 4.274, 8.258], [8.546, 5.795, 5.341], [7.427, 2.939, 11.711], [6.932, 2.632, 15.033], [1.636, 7.568, 6.06], [8.366, 7.036, 12.323], [5.764, 4.244, 8.233], [7.518, 3.132, 10.054], [5.042, 1.379, 12.37], [8.265, 1.59, 6.169], [4.209, 8.239, 9.016], [0.469, 6.636, 10.318], [4.37, 3.105, 10.167], [7.584, 10.237, 9.85], [0.289, 7.352, 5.134], [3.415, 0.221, 5.994], [9.867, 5.577, 10.824], [3.014, 8.619, 10.062], [9.588, 9.929, 7.997], [8.015, 4.412, 12.255], [5.29, 0.391, 11.086], [9.708, 9.413, 12.028], [7.849, 1.303, 7.748], [10.303, 8.498, 8.047], [2.657, 5.803, 8.307], [1.443, 5.853, 9.338], [7.112, 9.356, 7.366], [8.732, 4.411, 6.16], [4.313, 8.902, 7.544], [8.168, 8.371, 5.132], [1.042, 1.722, 9.304], [1.828, 9.618, 12.074], [10.39, 7.95, 9.568], [4.19, 2.051, 7.684], [7.878, 3.098, 5.667], [7.188, 10.226, 18.351], [6.14, 6.251, 18.317], [0.617, 6.053, 20.184], [7.379, 3.266, 19.732], [0.658, 4.397, 23.867], [9.347, 0.908, 15.355], [4.159, 4.397, 23.867], [0.659, 9.646, 23.868], [9.411, 1.988, 21.858], [4.234, 1.044, 20.32], [2.282, 1.194, 18.318], [7.659, 9.645, 23.867], [7.406, 0.772, 14.527], [0.571, 4.747, 18.428], [6.123, 7.552, 19.775], [4.16, 9.646, 23.867], [2.225, 7.381, 19.624], [5.91, 9.963, 22.048], [5.908, 1.99, 21.858], [9.41, 9.962, 22.047], [8.216, 9.019, 14.182], [5.478, 0.594, 13.716], [2.654, 4.749, 16.042], [2.408, 8.495, 23.438], [4.156, 7.206, 23.805], [4.296, 5.709, 16.592], [9.41, 3.246, 23.44], [9.417, 6.197, 18.11], [4.16, 5.831, 22.337], [7.661, 4.396, 23.868], [7.662, 7.204, 23.808], [4.161, 1.956, 23.814], [9.282, 2.204, 19.707], [2.409, 4.715, 22.049], [9.062, 0.887, 18.178], [2.827, 9.162, 19.049], [9.41, 4.71, 22.045], [5.91, 3.245, 23.441], [9.41, 8.495, 23.438], [7.728, 6.065, 20.185], [0.659, 7.204, 23.811], [4.161, 0.584, 22.342], [2.404, 7.241, 21.854], [4.123, 6.412, 20.007], [0.66, 1.955, 23.813], [4.551, 3.427, 19.846], [9.379, 7.397, 19.761], [2.663, 2.41, 19.798], [2.411, 1.993, 21.859], [7.541, 0.824, 20.237], [5.854, 4.203, 15.477], [2.409, 3.247, 23.442], [0.595, 0.679, 20.164], [0.449, 8.599, 19.437], [4.496, 4.976, 18.497], [5.911, 4.713, 22.049], [5.91, 7.239, 21.856], [7.67, 4.806, 18.204], [5.678, 8.896, 18.384], [1.895, 6.432, 17.897], [0.699, 3.249, 19.834], [7.661, 0.581, 22.34], [0.659, 5.832, 22.338], [7.43, 5.35, 16.1], [0.813, 9.965, 17.103], [7.66, 1.954, 23.81], [0.661, 0.583, 22.341], [9.338, 3.624, 18.198], [7.662, 5.83, 22.338], [9.413, 7.238, 21.856], [5.909, 8.496, 23.437], [2.411, 9.967, 22.05], [8.717, 9.024, 17.12], [2.654, 3.981, 18.188], [3.85, 3.307, 15.46], [5.889, 2.085, 19.961], [0.673, 4.564, 16.349], [2.296, 5.81, 14.363], [10.184, 3.143, 13.938], [10.402, 7.293, 15.762], [6.708, 10.469, 16.215], [6.172, 7.73, 15.608], [7.831, 8.676, 19.744], [5.911, 3.846, 17.531], [9.659, 10.482, 16.784], [1.383, 10.181, 18.87], [3.642, 7.463, 12.461], [5.921, 1.3, 18.355], [4.124, 0.895, 16.472], [3.568, 5.789, 13.126], [8.174, 1.788, 12.576], [5.106, 5.476, 13.92]]}, "structure_after_r2SCAN": {"cell_angstrom": [10.5, 10.5, 29.0], "elements": "Si O Si O O O O O O Si O O O O Si Si O Si O Si O O O O Si O Si Si O O Si O O Si Si Si O O O Si O Si O O O Si Si Si Si O O O O O O O O O O O Si Si O O Si O O Si O O O O Hf O O O O O O O O O O O Hf Hf Hf O Hf O O O O O Hf Hf O O Hf O Hf O O O Hf O O O O Hf Hf O O Hf O O O O Hf Hf O O Hf Hf O O Hf O O Hf O O O Hf Hf O O O Hf O Hf O Hf O O O O Ge O O Ra Ra O Ra O O Ge Ge O O Ra Ge O O", "tags": "11101010110010101110000110000110000010011010110111100110111000100001110011112122211211121222111221212222121122212221211121121112211112211221222211111111111111111111", "positions_angstrom": [[6.244, 9.783, 10.734], [0.242, 0.746, 10.264], [2.369, 8.385, 11.43], [9.895, 1.526, 6.061], [5.872, 2.89, 12.172], [2.95, 8.216, 5.338], [6.896, 9.357, 12.149], [3.954, 6.67, 8.763], [0.57, 1.382, 12.865], [0.391, 0.218, 11.837], [7.539, 0.433, 5.292], [5.524, 9.154, 5.263], [1.221, 7.223, 11.551], [8.316, 4.594, 7.704], [8.38, 8.798, 12.567], [4.426, 3.384, 8.586], [3.459, 2.095, 12.309], [7.239, 4.437, 8.91], [1.839, 2.745, 10.308], [0.412, 2.685, 6.603], [1.203, 8.597, 7.25], [1.874, 0.763, 8.228], [1.94, 2.366, 6.187], [7.344, 5.81, 9.815], [8.277, 5.906, 11.143], [10.326, 4.081, 6.038], [7.068, 9.426, 5.734], [8.041, 10.284, 8.333], [0.317, 2.795, 8.232], [5.466, 8.618, 9.921], [3.133, 3.196, 11.153], [9.375, 7.399, 7.284], [2.1, 6.208, 6.833], [9.219, 7.242, 5.666], [4.06, 9.236, 5.993], [2.875, 1.327, 7.038], [3.016, 4.715, 11.712], [3.12, 4.274, 8.258], [8.546, 5.795, 5.341], [7.381, 3.19, 11.673], [6.829, 3.404, 14.942], [1.636, 7.568, 6.06], [8.352, 7.32, 11.863], [5.764, 4.244, 8.233], [7.512, 3.252, 10.032], [4.978, 1.525, 12.326], [8.265, 1.59, 6.169], [4.168, 8.258, 9.02], [0.434, 6.641, 10.28], [4.399, 3.076, 10.145], [7.522, 10.222, 9.835], [0.289, 7.352, 5.134], [3.415, 0.221, 5.994], [9.826, 5.567, 10.748], [2.871, 8.699, 9.91], [9.588, 9.929, 7.997], [7.856, 4.704, 12.162], [5.227, 0.493, 11.08], [9.621, 9.678, 12.027], [7.849, 1.303, 7.748], [10.303, 8.498, 8.047], [2.657, 5.803, 8.307], [1.432, 5.871, 9.317], [7.112, 9.356, 7.366], [8.732, 4.411, 6.16], [4.313, 8.902, 7.544], [8.168, 8.371, 5.132], [1.044, 1.749, 9.282], [1.738, 9.737, 12.008], [10.35, 7.965, 9.559], [4.19, 2.051, 7.684], [7.878, 3.098, 5.667], [6.989, 11.273, 18.272], [5.794, 7.358, 17.958], [0.33, 7.205, 19.903], [7.083, 4.335, 19.514], [0.404, 5.551, 23.571], [9.164, 1.332, 15.063], [3.905, 5.551, 23.571], [0.405, 10.8, 23.572], [9.157, 3.142, 21.562], [3.946, 2.19, 20.017], [2.005, 2.269, 17.976], [7.405, 10.799, 23.571], [7.217, 1.611, 14.453], [0.294, 5.817, 18.182], [5.818, 8.606, 19.492], [3.906, 10.8, 23.572], [1.97, 8.491, 19.41], [5.656, 11.117, 21.752], [5.654, 3.144, 21.562], [9.156, 11.117, 21.751], [8.397, 8.693, 14.152], [5.414, 0.845, 13.723], [2.453, 5.2, 15.825], [2.154, 9.649, 23.142], [3.902, 8.36, 23.509], [3.947, 6.44, 16.16], [9.156, 4.4, 23.144], [9.212, 7.229, 17.818], [3.906, 6.985, 22.041], [7.408, 5.55, 23.572], [7.408, 8.358, 23.512], [3.907, 3.11, 23.519], [9.026, 3.247, 19.422], [2.155, 5.869, 21.753], [8.871, 1.942, 17.829], [2.616, 10.246, 18.736], [9.156, 5.864, 21.749], [5.656, 4.4, 23.145], [9.156, 9.649, 23.143], [7.46, 7.177, 19.841], [0.406, 8.358, 23.516], [3.907, 1.738, 22.046], [2.15, 8.395, 21.558], [3.877, 7.523, 19.785], [0.406, 3.109, 23.518], [4.202, 4.631, 19.656], [9.102, 8.578, 19.342], [2.341, 3.487, 19.486], [2.157, 3.147, 21.564], [7.504, 1.882, 19.985], [5.627, 4.884, 15.415], [2.156, 4.402, 23.146], [0.397, 1.826, 19.872], [0.253, 9.737, 19.304], [4.122, 6.125, 18.202], [5.657, 5.867, 21.754], [5.656, 8.393, 21.56], [7.378, 5.86, 18.002], [5.382, 10.028, 18.219], [1.826, 7.434, 17.76], [0.432, 4.366, 19.6], [7.407, 1.735, 22.044], [0.405, 6.987, 22.042], [7.136, 6.116, 15.948], [0.624, 10.882, 16.879], [7.406, 3.108, 23.514], [0.407, 1.737, 22.045], [9.048, 4.697, 17.998], [7.408, 6.984, 22.042], [9.159, 8.392, 21.56], [5.656, 9.65, 23.142], [2.157, 11.121, 21.755], [8.604, 9.841, 17.356], [2.371, 4.965, 17.953], [3.738, 3.779, 15.459], [5.512, 3.329, 19.645], [0.472, 5.446, 16.148], [2.107, 5.907, 13.967], [10.268, 3.559, 13.663], [10.534, 8.139, 15.5], [6.706, 11.256, 16.152], [6.064, 8.518, 15.382], [7.484, 9.753, 19.668], [5.558, 4.88, 17.486], [9.422, 11.248, 16.662], [1.16, 11.26, 18.607], [3.575, 7.667, 12.278], [5.717, 2.345, 18.17], [3.911, 1.248, 16.475], [3.482, 5.982, 12.881], [8.22, 2.14, 12.553], [5.018, 5.767, 13.65]]}, "run_times": ["melt and quench of 2 cells with the learned potential PET-MAD, 64 runs (164 atoms): 2,034 to 4,594 s each on 4 vCPUs (AMD EPYC, Intel Xeon).", "r²SCAN relaxation, 128 runs (164 atoms): 271 to 3,019 s each on 16 vCPUs (AMD EPYC, Intel Xeon).", "HSE06 single point, 4 runs (164 atoms): 438 to 837 s each on 16 vCPUs (AMD EPYC, Intel Xeon)."]}